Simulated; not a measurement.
{"formula": "RbNaMoF6", "space_group": "P-31c", "property": "Bader charges", "method": {"name": "r²SCAN+U (U = 2.7 eV on Mo), with Bader's analysis of the density", "program": "our DFT code", "known_error": "In our tests on over 100 crystals, our DFT code's and VASP's mean charges of an element differed by 0.01 e in the median, and by about 0.3 e at most, in perchlorates, where our DFT code's match a calculation with all the electrons."}, "notes": ["A Bader charge is not an oxidation state: in a salt it's usually smaller, and in an alloy it also counts how the atoms share the space.", "Our own script averages the atoms' charges, and gives any maximum of the density on a bond between two like atoms of a non-metal or metalloid to those atoms.", "The remaining notes are on the crystal's structure and ground state.", "The gap in r²SCAN+U may be too narrow, but a U on Mo or W can also open a gap in a crystal that is really a metal.", "r²SCAN+U can choose the wrong magnetic order, or give one to a crystal that really has none."], "caution": "The crystal's structure or ground state is in some doubt; see the notes after the results.", "structure": {"cell": {"a": 5.722, "c": 11.846}, "sites": [["Rb", "2b", 0, 0, 0], ["Na", "2c", "1/3", "2/3", 0.25], ["Mo", "2d", "2/3", "1/3", 0.25], ["F", "12i", 0.0444, 0.3924, 0.6547]], "relaxed_in": "r²SCAN+U (U = 2.7 eV on Mo)", "starting_structure": "a calculated one from the Alexandria database"}, "values": {"mean_charges_e": {"Rb": 0.94, "Na": 0.91, "Mo": 2.62, "F": -0.74}, "mean_basin_volumes_Å3": {"Rb": 27.3, "Na": 8.4, "Mo": 10.5, "F": 17.5}}, "ground_state": {"method": "r²SCAN+U", "program": "our DFT code", "energy_above_hull_meV_per_atom": 31, "magnetic_order": "ferromagnetic", "kind_of_order_is_decided_in_this_method": false}, "notes_on_the_results": {"notes": ["The basins leave out 10% of the cell, where the density is under 0.001 electrons per bohr³.", "The remaining notes are on the crystal's structure and ground state.", "The magnetic order is undecided, since the lowest states are too close to rank with confidence."]}, "run_times": {"this_property": ["Our DFT code, r²SCAN+U single point with Bader charges (18 atoms, 150 k-points, spin-polarised): 31 s on 16 vCPUs (Intel Xeon)."]}}